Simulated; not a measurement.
{"material": "amorphous Sn₅₈Zn₂₇W₁₅ oxide", "nominal_atomic_percent": {"O": 65.28, "Sn": 20.14, "W": 5.21, "Zn": 9.38}, "how_its_cells_were_made": "The learned potential PET-MAD-S 1.6 cooled 6 melts of about 99 atoms (starting temperature 3200 to 3400 K) at 70 to 76 K/ps, with its pressure corrected to DFT's, to 45% of their starting temperature, and then to 300 K in a few ps. VASP, in r²SCAN+rVV10 without spin, then relaxed each glass's atoms and volume at 0 K. Springs kept the hot anions from pairing. So fast a quench leaves more disorder than a real glass has, and the composition may really crystallise or unmix.", "cell": "Number 1 of 6. One cell's values scatter about the glass's.", "atoms_in_the_cell": {"O": 64, "Sn": 20, "W": 5, "Zn": 9}, "structure": {"method": "A learned potential's quench, last relaxed in r²SCAN+rVV10 by our DFT code.", "cubic_cell_side_angstrom": 10.881, "positions_angstrom": {"O": [[4.51, 3.96, 1.62], [7.85, 10.74, 3.39], [1.99, 7.26, 8.37], [8.26, 0.26, 0.59], [2.68, 4.17, 9.53], [9.09, 9.02, 7.67], [6.88, 10.39, 6.28], [5.22, 4.27, 7.96], [4.09, 10.35, 7.24], [2.94, 8.38, 5.65], [1.17, 10.11, 7.7], [2.25, 1.29, 5.69], [10.28, 6.73, 9.08], [4.17, 6.71, 10.76], [10.3, 3.49, 1.64], [8.86, 3.11, 6.83], [3.81, 6.85, 2.7], [5.29, 1.52, 8.45], [10.54, 9.5, 2.06], [2.73, 9.06, 2.03], [8.37, 3.17, 10.0], [3.63, 5.77, 5.61], [1.35, 6.36, 4.4], [3.28, 3.2, 7.11], [6.56, 5.25, 5.97], [5.56, 8.35, 4.76], [1.24, 4.97, 7.14], [2.38, 1.59, 2.69], [5.75, 9.49, 2.26], [9.18, 8.79, 4.66], [3.34, 9.64, 9.71], [1.71, 4.49, 2.35], [2.72, 3.47, 4.59], [8.51, 0.83, 8.24], [9.47, 5.67, 5.31], [8.18, 5.44, 7.69], [5.19, 1.68, 2.81], [5.01, 4.51, 4.01], [9.23, 5.62, 0.59], [1.34, 6.32, 0.17], [9.61, 0.37, 5.7], [6.09, 9.81, 9.21], [6.85, 5.88, 9.95], [7.73, 3.69, 4.31], [7.39, 2.34, 1.76], [9.99, 6.6, 2.65], [5.05, 0.65, 0.25], [5.23, 2.25, 5.47], [7.6, 7.06, 3.46], [10.46, 1.43, 10.18], [4.96, 7.32, 7.81], [1.92, 0.55, 0.47], [0.02, 3.13, 4.87], [10.55, 4.21, 9.34], [8.14, 8.17, 0.94], [0.03, 9.57, 9.95], [0.57, 1.95, 7.81], [5.15, 3.38, 10.23], [3.01, 1.44, 9.24], [10.57, 1.13, 2.59], [0.96, 10.14, 4.25], [3.74, 10.52, 4.38], [6.83, 5.29, 1.71], [0.29, 7.77, 6.36]], "Sn": [[8.78, 5.28, 9.58], [6.25, 3.57, 2.83], [0.08, 8.42, 8.3], [1.22, 0.37, 9.5], [2.04, 6.7, 6.33], [1.39, 3.05, 6.31], [6.6, 0.35, 1.81], [0.72, 2.87, 3.06], [1.41, 10.55, 2.18], [10.42, 7.25, 4.53], [2.28, 10.22, 5.96], [4.22, 8.77, 3.38], [3.7, 1.65, 4.26], [3.09, 5.26, 3.6], [9.16, 2.11, 0.76], [9.82, 10.5, 3.75], [1.15, 5.53, 9.21], [5.36, 5.21, 0.24], [9.71, 2.49, 8.6], [4.8, 4.19, 6.0]], "W": [[8.53, 10.54, 6.92], [8.24, 6.67, 1.86], [3.98, 3.07, 8.87], [8.24, 4.53, 5.88], [4.72, 10.81, 9.41]], "Zn": [[6.32, 6.07, 8.02], [4.89, 8.62, 6.49], [3.84, 2.05, 1.18], [7.17, 8.96, 3.97], [3.83, 7.79, 9.21], [9.48, 9.61, 0.41], [5.41, 0.76, 6.63], [2.71, 7.29, 1.07], [0.2, 5.35, 1.37]]}}, "density": {"method": "The volume that VASP's r²SCAN+rVV10 gave after the learned potential's quench.", "known_error": "It was 4% from the measured density (root mean square) in 45 oxide glasses and dense films.", "g_per_cm3": 6.32}, "thermal_conductivity": {"method": "Calculated by the harmonic theory of Allen and Feldman, in r²SCAN+rVV10 without spin, by our plane-wave PAW DFT code. That relaxed the cell's atoms again at its volume, to 0.003 eV/Å, and found its force constants by perturbation theory, at 500 eV and Γ. They were interpolated to 4×4×4 wavevectors, with the long-ranged forces of the Born charges. A mode's diffusivity sums its couplings to the others by the heat flux, and we gave that sum's delta function a Gaussian's standard deviation of 1.1 meV, which is four spacings of the lower half of the modes. The modes have Bose–Einstein statistics, and the structure is frozen at every temperature. Anharmonicity, the long free paths of sound waves, any electrons' heat and a film's interfaces are left out.", "known_error": "It usually reads low, and it failed its check on films. For about 55 bulk oxide glasses at room temperature, it gave a median 0.8 of the measured value, and 0.65 to 1.1 for eight in ten. About a quarter of those were measured as diffusivities, which we multiplied by our own heat capacities. For 19 oxide and nitride films the median was 0.8 too, but that range was 0.5 to 1.6, and it predicted the changes between one laboratory's films no better than assuming none. In–Zn and In–Ga–Zn oxides read 0.45 to 0.75, and no oxide of Hf or Zr could be checked. Other temperatures are nearly unchecked, and the cold values can be much lower still, as Si₃N₄'s was at 100 K.", "at_300_k_w_per_m_k": 0.704, "along_x_y_and_z_at_300_k_w_per_m_k": [0.658, 0.66, 0.794], "by_temperature_w_per_m_k": {"100 K": 0.392, "150 K": 0.515, "200 K": 0.601, "250 K": 0.661, "300 K": 0.704, "400 K": 0.758, "500 K": 0.788, "600 K": 0.806}}, "dielectric_response": {"method": "Perturbation theory in r²SCAN+rVV10 by our DFT code, on a shifted 2×2×2 mesh, with the ions' part from the harmonic modes at Γ. One soft mode can dominate that part in a cell.", "known_error": "These weren't themselves checked against measurements. In 356 oxide cells both constants were a median 2% above those of a method in VASP, whose static constant erred by about 25% against measured oxides. That one was 1.6 to 1.8 times too high for five of nine films with much La or Zr, and only 0.4 to 0.6 of the four highest measured constants, those of Nb₂O₅, SrTa₂O₆, LaLuO₃ and a bismuth borate.", "electronic_dielectric_constant": 4.08, "static_dielectric_constant": 14.0, "mean_born_charges_e": {"O": -2.04, "Sn": 4.2, "W": 5.25, "Zn": 2.23}}, "run_times": ["r²SCAN+rVV10 relaxation, perturbation theory with a field and Allen–Feldman sums in our DFT code (98 atoms): 609 s on 16 vCPUs (AMD EPYC)."]}